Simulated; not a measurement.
{"formula": "Ca2P2Se6", "space_group": "R-3", "property": "Bader charges", "method": {"name": "r²SCAN+rVV10, with Bader's analysis of the density", "program": "our DFT code", "known_error": "In our tests on over 100 crystals, our DFT code's and VASP's mean charges of an element differed by 0.01 e in the median, and by about 0.3 e at most, in perchlorates, where our DFT code's match a calculation with all the electrons."}, "notes": ["A Bader charge is not an oxidation state: in a salt it's usually smaller, and in an alloy it also counts how the atoms share the space.", "Our own script averages the atoms' charges, and gives any maximum of the density on a bond between two like atoms of a non-metal or metalloid to those atoms.", "The remaining notes are on the crystal's structure and ground state.", "The gap in r²SCAN+rVV10 is typically 20 to 30% too narrow, by our tests."], "structure": {"cell": {"a": 6.786, "c": 20.154}, "sites": [["Ca", "6c", 0, 0, 0.1834], ["P", "6c", 0, 0, 0.4445], ["Se", "18f", 0.0032, 0.3834, 0.2541]], "relaxed_in": "r²SCAN+rVV10", "starting_structure": "a guess, made by putting other elements into another crystal's structure, and relaxing or resizing it with learned potentials"}, "values": {"mean_charges_e": {"Ca": 1.49, "P": 0.43, "Se": -0.64}, "mean_basin_volumes_Å3": {"Ca": 14.3, "P": 15.0, "Se": 34.9}}, "ground_state": {"method": "r²SCAN+rVV10", "program": "our DFT code", "energy_above_hull_meV_per_atom": 47, "magnetic_order": "none"}, "notes_on_the_results": {"notes": ["The remaining notes are on the crystal's structure and ground state.", "The crystal lies 47 meV per atom above another structure of this formula, a measured one (COD 1536182) in space group P2_1/c."]}, "run_times": {"this_property": ["Our DFT code, r²SCAN+rVV10 single point with Bader charges (10 atoms, 196 k-points): 33 s on 4 vCPUs (AMD EPYC)."]}}